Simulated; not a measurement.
{"formula": "Ca4LuO(BO3)3", "space_group": "Cm", "property": "lattice thermal conductivity", "of": {"temperature_K": 300}, "method": {"name": "the phonons' Boltzmann equation with three-phonon, four-phonon and isotope scattering, and wave-like tunnelling between branches, on forces from r²SCAN", "program": "The DFT code, and phono3py 4.13, with our own scripts for the force constants, the four-phonon rates and the isotopes' scattering", "known_error": "In our test of r²SCAN near 300 K on 44 crystals that are bonded in three dimensions, it lay typically 13% above single crystals' measured values and 50% above polycrystals', and one in ten was off by a factor of 2. Our first tests had four-phonon rates from the quartic constants alone. With this record's method, on r²SCAN's or r²SCAN+rVV10's forces from the DFT code, 68 crystals' conductivities near 300 K lay a median of 12% above their measured values, and missed them by a factor of 1.3 on average. Most of those have no molecular ion."}, "notes": ["The crystal is taken as perfectly ordered, and any mixing of its elements on one kind of site, as in a solid solution, would usually lower the conductivity, and greatly if their masses differ widely.", "The conductivity is a mean over directions, for the perfect lattice as it is at 0 K, whether or not that survives to this temperature.", "The force constants were fitted to the forces in 142 randomly displaced supercells, with Born charges found by perturbation theory with r²SCAN.", "The strongest bonds set the cubic forces' share, which says little of a loosely held atom.", "The carriers' medians are weighted by the heat that each mode carries, and that of the free path needn't be the product of the other two. These medians follow whichever modes still carry the heat, so more scattering can raise them.", "Branches are counted from the lowest at each wavevector.", "The phonons' mesh has 390 wavevectors, and a listed mode's share of the heat is that of all its equivalent wavevectors together. The modes nearest Γ also stand for the longer waves that the mesh misses, so their shares, and those of the lowest frequencies, depend on the mesh. The four-phonon rates are sampled at random, so the lifetime and share of a mode that is scattered mostly that way can be far off.", "Tunnelling between branches is in the conductivity, and is left out of the shares of the heat and of the medians.", "An element's sites are numbered in the order in which the structure lists them.", "Wavevectors q are in the reciprocal axes of the conventional cell. After ≡ comes the shortest equivalent one.", "The remaining notes are on the crystal's structure and ground state.", "The gap in r²SCAN is typically 20 to 30% too narrow, by our tests."], "structure": {"cell": {"a": 8.043, "b": 15.949, "c": 3.487, "beta": 101.05}, "sites": [["Ca", "4b", 0, 0.1116, 0], ["Ca", "4b", 0.1177, 0.3172, 0.3208], ["Lu", "2a", 0.3632, 0, 0.6772], ["B", "2a", 0.7293, 0, 0.3715], ["B", "4b", 0.306, 0.1935, 0.752], ["O", "2a", 0.1943, 0, 0.1], ["O", "2a", 0.5545, 0, 0.2754], ["O", "4b", 0.146, 0.1745, 0.5559], ["O", "4b", 0.3158, 0.4253, 0.4194], ["O", "4b", 0.3318, 0.2677, 0.9531], ["O", "4b", 0.4395, 0.1386, 0.7441]], "relaxed_in": "r²SCAN", "starting_structure": "a calculated one from the Open Quantum Materials Database"}, "values": {"conductivity_W_per_m_K": 2.0, "conductivity_by_axis_W_per_m_K": {"a": 1.7, "b": 1.6, "c": 2.6}, "isotopically_pure_conductivity_W_per_m_K": 2.1, "conductivity_in_100_nm_grains_W_per_m_K": 1.8, "conductivity_by_axis_within_one_100_nm_grain_W_per_m_K": {"a": 1.5, "b": 1.4, "c": 2.3}, "frequency_below_which_heat_is_carried_in_100_nm_grains_cm-1": {"50%": 85, "90%": 263}, "percent_of_heat_by_the_lowest_three_branches_in_100_nm_grains": 51, "lattice_thermal_diffusivity_mm2_per_s": 0.86, "isochoric_heat_capacity_MJ_per_m3_K": 2.33, "heat_carriers": {"median_free_path_nm": null, "median_speed_km_per_s": 2.8, "median_lifetime_ps": null, "percent_of_heat_capacity_that_carries_half_the_heat": null}, "frequency_below_which_heat_is_carried_cm-1": {"50%": 65, "90%": 243}, "percent_of_heat_by_frequency_cm-1": {"0 to 50": 37, "50 to 100": 26, "100 to 150": 12, "150 to 200": 10, "200 to 250": 5, "250 to 300": 3, "300 to 350": 2, "over 350": 5}, "percent_of_heat_by_branch": {"1": 16, "2": 26, "3": 16, "4": 4, "5": 4, "6": 3, "7 to 54": 30}, "modes_that_carry_the_most_heat": [{"branch": 3, "at": "q = (0, 0, 1/13)", "equivalent_wavevectors": 2, "frequency_cm-1": 48, "speed_km_per_s": 6.1, "lifetime_ps": null, "percent_of_heat": null}, {"branch": 2, "at": "q = (0, 1/3, 1/13)", "equivalent_wavevectors": 4, "frequency_cm-1": 37, "speed_km_per_s": 3.5, "lifetime_ps": null, "percent_of_heat": null}, {"branch": 3, "at": "q = (0, 1/3, 0)", "equivalent_wavevectors": 2, "frequency_cm-1": 46, "speed_km_per_s": 6.2, "lifetime_ps": null, "percent_of_heat": null}, {"branch": 3, "at": "q = (1/5, 0, 0)", "equivalent_wavevectors": 2, "frequency_cm-1": 58, "speed_km_per_s": 6.4, "lifetime_ps": null, "percent_of_heat": null}, {"branch": 2, "at": "q = (0, 0, 1/13)", "equivalent_wavevectors": 2, "frequency_cm-1": 27, "speed_km_per_s": 3.6, "lifetime_ps": null, "percent_of_heat": null}, {"branch": 2, "at": "q = (0, 1/3, 0)", "equivalent_wavevectors": 2, "frequency_cm-1": 28, "speed_km_per_s": 3.9, "lifetime_ps": null, "percent_of_heat": null}, {"branch": 2, "at": "q = (1/5, 0, −1/13)", "equivalent_wavevectors": 2, "frequency_cm-1": 35, "speed_km_per_s": 3.4, "lifetime_ps": null, "percent_of_heat": null}, {"branch": 1, "at": "q = (0, 0, 1/13)", "equivalent_wavevectors": 2, "frequency_cm-1": 21, "speed_km_per_s": 2.9, "lifetime_ps": null, "percent_of_heat": null}], "heat_capacity_weighted_anharmonic_linewidth_percent_of_frequency": 3.8, "cubic_forces_at_classical_thermal_displacements_percent_of_harmonic": 14, "four_phonon_percent_of_heat_carrying_phonons_scattering": 22, "tunnelling_percent_of_conductivity": 26}, "ground_state": {"method": "r²SCAN", "program": "dft", "energy_above_hull_meV_per_atom": 7, "magnetic_order": "none"}, "notes_on_the_results": {"notes": ["The isotopes' scattering is by Tamura's formula, with each atom's density of modes from our own sum over 18,518 wavevectors, in place of phono3py's widths.", "The four-phonon rates are our own sum of the golden rule. Beside the quartic constants, their amplitude has the cubic ones in second order, which cancel much of the quartic term where stiff bonds swing.", "Resonances, which the three-phonon rates already count, are subtracted from the four-phonon ones, and a rate that then falls below zero is set to zero.", "The conductivity along b may not be converged, since the mesh of phonons has no more wavevectors along b than the coarser one that checks it.", "The value along a is rough, since in the relaxation-time approximation it changes by 23% between a coarser mesh of phonons and this one.", "In a piezoelectric crystal single modes' lifetimes are sensitive to the dynamical quadrupoles, which are left out. So the listed modes have no lifetimes or shares of the heat, and only the speed is given for the carriers.", "The conductivity would be 24% higher without four-phonon scattering, and 1% lower in the relaxation-time approximation.", "Our own correction for the longest sound waves, which phono3py's mesh samples poorly, gives 11% of the conductivity.", "The grains' walls are taken to scatter every phonon. The conductivity in grains includes 0.52 W/(m K) of tunnelling, which was calculated again with the walls' scattering added to the modes' widths. The values by axis within one grain include tunnelling.", "Tunnelling isn't calculated again for the mean values without four-phonon scattering and with one isotope of each element, but is held at 0.52 W/(m K).", "By the fitted force constants, the lowest optical mode at Γ is 73 cm⁻¹, with 43% of its kinetic energy on O (14% on O3 and 11% on O5), 35% on Ca (23% on Ca2 and 13% on Ca1) and 21% on Lu; and the lowest mode of the waves that double the cell, at the zone-boundary point q = (1, 0, 0) ≡ (0, 1, 0), is 44 cm⁻¹, moving the atoms mostly along c, with 47% of its kinetic energy on Ca (34% on Ca1 and 14% on Ca2) and 47% on O (19% on O4 and 13% on O5). A mode can be low because its atoms are heavy, so these shares needn't show which atom is held most loosely.", "A separate calculation of its harmonic spectrum, by frozen waves, found no imaginary mode at its own wavevectors."]}, "run_times": {"this_property": ["Drawing of randomly displaced supercells: 4 s on 4 vCPUs (AMD EPYC).", "r²SCAN single point, 126 runs: from 7 s (54 atoms, 2×2×2 k-mesh) to 21 s (90 atoms, 2×2×2 k-mesh) on 16 vCPUs, summing to 24 min.", "r²SCAN single point, 20 runs (4 k-points): from 14 s (54 atoms) to 26 s (72 atoms) on 4 vCPUs (AMD EPYC), summing to 7.6 min.", "r²SCAN DFPT permittivity and Born charges with their ground state (18 atoms, 48 k-points, further k-points of its own for the field's response): 14 s on 16 vCPUs (AMD EPYC).", "phono3py and our own script, phonon Boltzmann transport with three-phonon scattering and randomly sampled four-phonon processes, after a fit of force constants to given forces (18 atoms, 390 three-phonon q-points): 30 min on 16 vCPUs (AMD EPYC).", "Together these used 15 vCPU-hours."]}}